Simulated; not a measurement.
{"formula": "LaCuZr2N4", "space_group": "Cmcm", "property": "Bader charges", "method": {"name": "r²SCAN, with Bader's analysis of the density", "program": "our DFT code", "known_error": "In our tests on over 100 crystals, our DFT code's and VASP's mean charges of an element differed by 0.01 e in the median, and by about 0.3 e at most, in perchlorates, where our DFT code's match a calculation with all the electrons."}, "notes": ["Sites are numbered by element in the order of the structure's list, and are given only where an element's atoms differ by 0.05 e or more.", "A Bader charge is not an oxidation state: in a salt it's usually smaller, and in an alloy it also counts how the atoms share the space.", "Our own script averages the atoms' charges, and gives any maximum of the density on a bond between two like atoms of a non-metal or metalloid to those atoms."], "caution": "The crystal's structure or ground state is in some doubt; see the notes after the results.", "structure": {"cell": {"a": 3.328, "b": 11.035, "c": 11.243}, "sites": [["La", "4c", 0, 0.1023, 0.25], ["Cu", "4c", 0, 0.838, 0.25], ["Zr", "8f", 0, 0.3655, 0.0555], ["N", "4a", 0, 0, 0], ["N", "4c", 0, 0.4424, 0.25], ["N", "8f", 0, 0.264, 0.6066]], "relaxed_in": "r²SCAN", "starting_structure": "a calculated one from the Alexandria database"}, "values": {"mean_charges_e": {"La": 1.85, "Cu": 0.5, "Zr": 2.29, "N": -1.73}, "charges_of_unlike_sites_e": {"N1": -1.82, "N2": -1.66, "N3": -1.73}, "mean_basin_volumes_Å3": {"La": 18.0, "Cu": 10.0, "Zr": 11.0, "N": 13.3}}, "ground_state": {"method": "r²SCAN", "program": "our DFT code", "energy_above_hull_meV_per_atom": 0, "magnetic_order": "none"}, "notes_on_the_results": {"notes": ["The remaining notes are on the crystal's structure and ground state.", "In r²SCAN, a gap as narrow as this crystal's is often half the real one, or less."]}, "run_times": {"this_property": ["Our DFT code, r²SCAN single point with Bader charges (16 atoms, 192 k-points): 34 s on 4 vCPUs (AMD EPYC)."]}}